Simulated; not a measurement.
{"formula": "SrRuRhP2", "space_group": "I-4m2", "property": "orbital make-up of the electronic states", "method": {"name": "r²SCAN, with Löwdin's projections of the states", "program": "our DFT code", "known_error": "In our tests on 61 crystals, our DFT code and VASP agreed within 0.05 eV on a centre and 1 point on a share nine times in ten, but another choice of orbitals often changes a share by 10 to 60% of itself, and typically moves a centre by 0.1 eV, or by 0.3 for an early metal's d and 0.7 for a metal's p."}, "notes": ["Our DFT code projects the states on free atoms' orbitals, made orthogonal by Löwdin's method, and our own script averages over energy, so counts and shares are approximate.", "A shell's centre is the mean energy of the middle 80% of its filled states, over all its element's atoms, and its marks are the means around their 10% and 90% points. Its count includes its share of the bonds, so a formally empty shell has one too.", "Energies are from the Fermi level, and states are counted down to −12 eV, or −17 for P 3p. A shell may have gaps between its marks, so its centre is a mean and needn't be a level. Weight in a distant band can pull a mark far out, and the centre too.", "Densities of states are of both spins, and are converged to about 5%, except beside narrow peaks and in dips. Those at the Fermi level are averaged over about 0.1 eV, so beside a steep edge they take in its tail.", "The rest of the states lies in shells that aren't named, such as most elements' outer s, or in no orbital, as between the atoms. Most metals' empty p shells aren't projected on, so their neighbours' counts and shares take in part of that weight.", "The empty d shell of Sr is projected on for the shares, and not for the counts.", "The d shell of Sr is wide enough to take in part of the neighbours' states, so its weight at the Fermi level can be too high."], "values": {"filled_shells": {"Ru 4d": {"electrons_per_atom": 7.5, "centre_eV": -3.32, "lower_mark_eV": -6.1, "upper_mark_eV": -1.3}, "Rh 4d": {"electrons_per_atom": 8.3, "centre_eV": -3.84, "lower_mark_eV": -6.2, "upper_mark_eV": -1.7}, "P 3p": {"electrons_per_atom": 3.7, "centre_eV": -4.67, "lower_mark_eV": -6.5, "upper_mark_eV": -1.4}}, "states_at_the_fermi_level_per_eV_per_atom": 0.3, "mean_states_per_eV_per_atom_in_ranges_from_the_fermi_level": {"−1.5 to 0 eV": 0.34, "−0.3 to 0 eV": 0.27, "0 to 0.3 eV": 0.35, "0 to 1.5 eV": 0.63}, "shares_at_the_fermi_level_percent": {"P 3p": 27, "Ru 4d": 22, "Sr 4d": 22, "Rh 4d": 14, "the rest": 15}, "states_at_the_fermi_level_per_eV_per_atom_of_its_element": {"Sr 4d": 0.34, "Ru 4d": 0.34, "Rh 4d": 0.21, "P 3p": 0.21}}, "structure": {"cell": {"a": 3.965, "c": 11.81}, "sites": [["Sr", "2a", 0, 0, 0], ["Ru", "2c", 0, 0.5, 0.25], ["Rh", "2d", 0, 0.5, 0.75], ["P", "4e", 0, 0, 0.3528]], "relaxed_in": "r²SCAN", "starting_structure": "a calculated one from the Open Quantum Materials Database"}, "ground_state": {"method": "r²SCAN", "program": "our DFT code", "energy_above_hull_meV_per_atom": 0, "magnetic_order": "none"}, "notes_on_the_results": {"notes": ["Within 1.5 eV of the Fermi level the density of states, per eV and atom and averaged over about 0.1 eV, is highest (1.15) at +1.00 eV. It stays above half of that from +0.63 to +1.28 eV. Within 1.5 eV of the Fermi level it is lowest (0.25) at −0.35 eV."]}, "run_times": {"this_property": ["Our DFT code, r²SCAN single point with density of states, 2 runs (5 atoms, 10×10×10 k-mesh, 18×18×18 k-mesh for the density of states): 16 to 17 s each on 16 vCPUs (AMD EPYC).", "Of these, the runs added for the analysis of the shells (methods run: r²SCAN) used 4.5 vCPU-minutes.", "Of these, the runs added for the analysis of the Fermi level (methods run: r²SCAN) used 4.3 vCPU-minutes.", "A calculation may also rest on runs that weren't added for it."]}}